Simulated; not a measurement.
{"property": "XPS core-level shifts at a defect", "host": "wurtzite AlN", "formula": "AlN", "space_group": "P6_3mc", "defect": "an interstitial H", "symbol": "H_i(+1)", "charge": 1, "series": ["Core-level shifts of the host's atoms around an interstitial guest in wurtzite AlN"], "method": "Every value is calculated by DFT, and not measured, in the plane-wave PAW program VASP 6.6.1. The cell has 160 sites, on a lattice from r²SCAN in our DFT code, with one mean-value k-point, a cutoff of 410 eV and the PAW files Al_GW, H and N. The start is the lowest state of this charge in an earlier search of many sites, shapes and spins, in r²SCAN and HSE06. Its relaxation is in the meta-GGA r²SCAN, as a closed shell. That state's bonds, charges and core levels are used to choose at most three atoms, within 5.5 Å of the defect. On that structure, r²SCAN, the screened hybrid HSE06 and the GGA PBEsol give each one's binding energy as the difference of two total energies (ΔSCF), without and with a whole core hole. Its electron leaves the cell, the valence electrons relax, and the atoms and the other core electrons are held. The hole has no spin, and there is no spin–orbit coupling. Such an energy holds a constant of the PAW file, so only its shift is given, from a reference in the same supercell. Our own code aligns each cell with the perfect one by its far atoms' core levels, and takes out the potential of a charged defect's images, as Kumagai and Oba's point charges (Phys. Rev. B 89, 195205) in the crystal's calculated static permittivity. Bader charges are from critic2, with the smooth valence density summed in the whole density's basins, so they can differ from all-electron ones. The warm-ups start from neutral atoms' density, which in a charged cell draws a harmless warning from VASP's mixer (BRMIX).", "definitions": "A positive shift is to a higher binding energy. It's that between two peaks of one sample, with one Fermi level, in the limit of few defects. A defect that moves the Fermi level also moves all the peaks together, which isn't counted. A charged defect's own potential is counted, with no screening by free carriers or by a nearby defect of the other sign. The initial-state part is from the Kohn–Sham core level in the ground state, and the screening part is the rest, which is negative where the electrons screen the hole better than at the reference. The final state is the one that an SCF with a closed shell reached, and there are no satellites, widths or intensities. Few atoms lie beside a dilute defect, so a shift doesn't show that its peak could be seen. A small v is a vacancy.", "lab_check": "This method missed its lab check, whose mark was a mean miss of 25%. On 36 shifts of a host's atom with one or two known bonds changed, r²SCAN's mean miss was 0.63 eV, or 56% of the measured shifts' mean size (59% in HSE06 and 52% in PBEsol). Of the 34 that were measured at 0.3 eV or more, it gave 33 the right sign and 1 almost no shift, but it gave the smaller shift of Si–H in silicon the wrong sign. All are lines of O, C, Si, Ge or As, so no metal's line was checked, and none was measured at a lone defect in a bulk crystal. They are of the same bond at a surface, at an interface or in a film, where its strain, screening and charge differ. Our shift was too large in 13 of the 14 where our defect was charged (mostly O–H), and too small in 15 of the 22 where it was neutral. On 6 shifts between two forms of a guest, mostly in heavily doped or implanted samples, r²SCAN's mean miss was 2.55 eV (89%), with every sign right. Most of that miss is from two shifts in SiO₂ between forms of opposite charge, which it made about 2.5 times too large.", "known_error": "In our tests in r²SCAN, a cell about twice as large moved 35 shifts at 16 charged defects by a mean 0.02 eV (1.5% of their mean size) and at most 0.08, and 12 shifts at 6 neutral ones by a mean 0.04 eV (6%) and at most 0.15, at a deep defect in silicon. A cutoff of 600 eV with harder PAW files for the light elements moved 20 shifts by a mean 0.01 eV (0.7%). Like atoms' core levels in the perfect cells differ by up to 0.04 eV, and mostly by under 0.01, so a shift of under 0.1 eV means little. Searching 61 defects again, with three times the random moves, found a lower state at 7 of their 183 stable charges (4%).", "notes": ["H has no core level.", "In our tests on a few gas molecules, the frozen core of this PAW file for Al put two Al 2p shifts a mean 0.15 eV (12%) off all-electron ΔSCF's in PySCF."], "lines": [{"line": "Al 2p", "atom": "Al3", "which": "the Al whose bonds the defect changes most, or one of several such, which is on or near a site of its own, 2.0 Å from the nearest part of the defect", "neighbours_in_r²SCAN": "4 N at 1.83 to 2.09 Å and 3 Al at 2.59 Å", "Bader_charge_in_r²SCAN_e": 2.38, "against": "the line of Al in the perfect crystal", "shift_eV": {"r²SCAN": 0.92, "HSE06": 0.96, "PBEsol": 0.89}, "agreement_between_methods": "The three methods agree on the sign. They span 0.07 eV, or 8% of their mean size.", "parts_in_r²SCAN_eV": {"initial_state": 0.96, "screening": -0.04}, "alignment_and_images_included_in_r²SCAN_eV": 0.4, "reference_sites_in_r²SCAN": [{"neighbours": "4 N at 1.89 to 1.90 Å", "Bader_charge_e": 2.4}]}, {"line": "N 1s", "atom": "N2", "which": "an N that is bonded to H, and is on or near a site of its own, 1.0 Å from the nearest part of the defect", "neighbours_in_r²SCAN": "1 H at 1.01 Å and 3 Al at 1.90 Å", "Bader_charge_in_r²SCAN_e": -1.95, "against": "the line of N in the perfect crystal", "shift_eV": {"r²SCAN": 1.62, "HSE06": 1.6, "PBEsol": 1.47}, "agreement_between_methods": "The three methods agree on the sign. They span 0.15 eV, or 10% of their mean size.", "parts_in_r²SCAN_eV": {"initial_state": 1.29, "screening": 0.33}, "alignment_and_images_included_in_r²SCAN_eV": 0.41, "reference_sites_in_r²SCAN": [{"neighbours": "4 Al at 1.89 to 1.90 Å", "Bader_charge_e": -2.4}]}], "structure_in_r²SCAN": {"shape": "One H lies between the sites, with 1 N at 1.01 Å. Of the host's other atoms, these have drawn together: N–Al from 3.08 to 2.09 Å. Of the host's other atoms, these have drawn apart: Al–N from 1.90 to 2.98 Å.", "largest_force_eV_per_Å": 0.02, "triplet_above_the_closed_shell_at_this_structure_and_k_point_eV": 5.58, "nearest_and_most_shifted_atoms": {"columns": "atom, x, y and z (Å from the defect's middle), Bader charge (e), and initial-state shift (eV; Al 2p and N 1s) from its own site in the perfect crystal, or for one of the defect's own atoms from its reference", "rows": ["H1 0.000 0.000 0.000 +0.28 –", "N2 0.007 -0.011 1.014 -1.95 +1.29", "Al3 0.010 -0.013 -1.965 +2.38 +0.96", "Al4 0.007 1.838 1.434 +2.40 +0.43", "Al5 -1.594 -0.937 1.431 +2.40 +0.44", "Al6 1.609 -0.936 1.428 +2.40 +0.44", "N7 0.009 1.813 -1.785 -2.38 +0.65", "N8 -1.572 -0.926 -1.785 -2.38 +0.65", "N9 1.591 -0.926 -1.787 -2.39 +0.64", "N10 -1.536 2.673 0.774 -2.40 +0.43", "N11 -3.089 -0.018 0.772 -2.40 +0.43", "N12 1.553 2.672 0.773 -2.40 +0.43", "N13 -1.543 -2.693 0.771 -2.40 +0.44", "N14 3.106 -0.018 0.771 -2.40 +0.43", "N15 1.560 -2.692 0.770 -2.40 +0.44", "Al16 -1.545 2.675 -1.124 +2.40 +0.42", "N17 0.010 -0.014 -4.054 -2.44 +1.41", "Al18 0.009 1.905 -3.699 +2.39 +0.67", "Al19 -1.650 -0.972 -3.699 +2.39 +0.67", "Al20 1.669 -0.974 -3.700 +2.40 +0.67"]}, "primitive_cell_Å": ["3.1071 0.0000 0.0000", "-1.5536 2.6908 0.0000", "0.0000 0.0000 4.9789"], "supercell_matrix": [[-4, 0, 0], [1, -2, 2], [2, 5, 0]], "nearest_image_Å": 12.4}, "run_times": ["r²SCAN relaxation in VASP, with core levels and a triplet's single point (161 atoms): 509 s on 16 vCPUs (Intel Xeon).", "r²SCAN relaxation of the perfect cell in VASP, with core levels (160 atoms): 205 s on 16 vCPUs (AMD EPYC).", "r²SCAN single point in VASP, and its Bader charges in critic2, 2 runs (160 to 161 atoms): 209 to 245 s each on 16 vCPUs (AMD EPYC).", "r²SCAN single points without a core hole and with each, in VASP, from a semilocal warm-up, 3 runs (160 to 161 atoms): 252 to 689 s each on 16 vCPUs (AMD EPYC).", "HSE06 single point without a core hole, in VASP, from a semilocal warm-up, 2 runs (160 to 161 atoms): 627 to 744 s each on 16 vCPUs (Intel Xeon).", "HSE06 single point with a core hole, in VASP, from a semilocal warm-up, 4 runs (160 to 161 atoms): 383 to 567 s each on 16 vCPUs (AMD EPYC, Intel Xeon).", "PBEsol single points without a core hole and with each, in VASP, from a semilocal warm-up, 3 runs (160 to 161 atoms): 89 to 255 s each on 16 vCPUs (AMD EPYC, Intel Xeon).", "PBEsol single point without a core hole, in VASP, from a semilocal warm-up (160 atoms): 59 s on 16 vCPUs (Intel Xeon)."]}